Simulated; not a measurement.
{"formula": "Ba3Mg4In4", "space_group": "Immm", "property": "Bader charges", "method": {"name": "r²SCAN, with Bader's analysis of the density", "program": "our DFT code", "known_error": "In our tests on over 100 crystals, our DFT code's and VASP's mean charges of an element differed by 0.01 e in the median, and by about 0.3 e at most, in perchlorates, where our DFT code's match a calculation with all the electrons."}, "notes": ["Sites are numbered by element in the order of the structure's list, and are given only where an element's atoms differ by 0.05 e or more.", "A Bader charge is not an oxidation state: in a salt it's usually smaller, and in an alloy it also counts how the atoms share the space.", "Our own script averages the atoms' charges, and gives any maximum of the density on a bond between two like atoms of a non-metal or metalloid to those atoms.", "Electrons between the atoms, as in an electride, count as an atom's unless the density has a maximum there."], "caution": "The crystal's structure or ground state is in some doubt; see the notes after the results.", "values": {"mean_charges_e": {"Ba": 1.14, "Mg": 1.17, "In": -2.03}, "charges_of_unlike_sites_e": {"Ba1": 1.2, "Ba2": 1.11, "In1": -1.53, "In2": -2.53}, "mean_basin_volumes_Å3": {"Ba": 30.9, "Mg": 12.4, "In": 52.2}}, "structure": {"cell": {"a": 5.074, "b": 8.151, "c": 16.967}, "sites": [["Ba", "2a", 0, 0, 0], ["Ba", "4j", 0.5, 0, 0.3705], ["Mg", "8l", 0, 0.3108, 0.3288], ["In", "4h", 0, 0.1813, 0.5], ["In", "4i", 0, 0, 0.2171]], "relaxed_in": "r²SCAN", "starting_structure": "a calculated one from the Alexandria database"}, "ground_state": {"method": "r²SCAN", "program": "our DFT code", "energy_above_hull_meV_per_atom": 36, "magnetic_order": "antiferromagnetic"}, "notes_on_the_results": {"notes": ["The remaining notes are on the crystal's structure and ground state.", "Only some starts reach its moments, and DFT often gives such a metal moments that the real one lacks, so this one's may not be real."]}, "run_times": {"this_property": ["Our DFT code, r²SCAN single point with Bader charges (22 atoms, 5×5×5 k-mesh, spin-polarised): 90 s on 16 vCPUs (AMD EPYC)."]}}